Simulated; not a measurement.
{"material": "amorphous SiO₂/largely crystalline HfO₂ with an oxide layer of 50% Eu and 50% Zr", "family": "dipole layers between amorphous silica and largely crystalline hafnia", "design": {"dopant": "Zr", "codopant": "Eu", "share": 50}, "added_cations_1e14_per_cm2": {"Eu": 3.63, "Zr": 3.63}, "method": "Learned potentials made this structure. NEP89 quenched the two films, and PET-MAD relaxed them, and then, with every mass set to 25 u, melted the middle of the stack at 5000 K, held it at 3200 K for 4.5 ps, cooled it to 1400 K in 9 ps and then to 100 K, and relaxed it. r²SCAN in VASP at 420 eV (PAW, Γ point, dipole correction) then relaxed it for up to 12 steps, towards 0.12 eV/Å. Atoms tagged 0 stayed where the potentials put them, and those tagged 2 moved as one body. A threshold shift is the vacuum step of a blank, which is the same stack with a layer of HfO₂, less this stack's. The learned potential is poor for open 4f shells, so it melted Y in place of Eu, and only the DFT relaxation tells the two apart. There Eu is trivalent, with its 4f electrons held in the core, so their levels are left out of the gap. Our DFT code has no PAW file of Eu, Gd or Yb with 4f in the core, so VASP calculated these cells. The undoped ones are our DFT code's.", "check_against_measurements": "This method missed its check: for six elements, differences between mean shifts were 0.32 V off, where 0.25 was allowed and predicting no change gives 0.44. That supports a large change's direction, and not its size. The other quantities are unchecked. No measured shift was compared for Eu. No measured shift was compared for Zr.", "limits": "There is no silicon channel, gate metal or fixed charge, and the layer was put at the interface by hand. The potentials have no explicit long-range electrostatics. PET-MAD's energies favour large dipoles more than r²SCAN's do, so it probably exaggerates differences between layers. The slab's free faces can set its gap. The melt's height is fixed by an assumed volume for each oxide, which the added thickness mostly repeats.", "note": "This is one small glass. Its step scatters from glass to glass by 0.6 to 1.2 V, depending on the layer, so only the mean of many is a prediction. A state's shares are of its weight inside VASP's PAW spheres, and another division would give other shares.", "zero_of_the_shifts": "The blank only adds HfO₂ to HfO₂, which should shift nothing, yet its vacuum step lies 0.26 ± 0.05 V from that of the stack with no layer, for an unknown cause. So the zero of these shifts is unsure by about that much, and those from the blank were mostly more negative than the measured ones.", "threshold_shift_of_all_cells_V": {"mean": -0.274, "standard_error": 0.07, "cells": 127, "mean_from_the_stack_with_no_layer": -0.013}, "r2SCAN": {"vacuum_step_hafnia_less_silica_eV": -2.717, "slab_gap_eV": 3.193, "highest_filled_state_shares": {"O": 0.96, "Si": 0.01, "Hf": 0.0, "Eu": 0.03, "Zr": 0.0}, "lowest_empty_state_shares": {"O": 0.15, "Si": 0.01, "Hf": 0.67, "Eu": 0.0, "Zr": 0.16}, "threshold_shift_V": 1.719, "largest_force_left_eV_per_angstrom": 0.352, "dopants": {"Eu": {"effective_coordination_number": 4.73, "oxygen_bond_angstrom": 2.27, "share_of_its_oxygens_on_Si": 0.53, "share_of_its_oxygens_on_Hf": 0.37}, "Zr": {"effective_coordination_number": 4.83, "oxygen_bond_angstrom": 2.056, "share_of_its_oxygens_on_Si": 0.22, "share_of_its_oxygens_on_Hf": 0.67}}, "Si_O_Si_bridges": 41, "oxygens_on_one_Si": 14, "O_O_bonds": 0}, "structure_from_the_learned_potentials": {"cell_angstrom": [10.5, 10.5, 30.0], "elements": "O O Si Si Si Si O Si O O O Si O O O O O O O O Si Si Si Si O O O O O O O Si O O O O O O Si O Si O O O Si Si Si Si O O Si Si Si O O O Si O O O O O O Si Si Si O O O O O O Hf O O O Hf O Hf O O Hf Hf O Hf O O O O Hf O Hf Hf O O O O O O O O O O O O O O O O Hf O O Hf Hf O Hf O O O O Hf Hf Hf O Hf Hf Hf Hf O O O O O O Hf O O O O Hf Hf O O Hf O Eu Eu O Zr O Zr O Eu Eu O O Zr O O Zr O O O O O O", "tags": "0100001111100111010100100100001000100110110110111110111110110001001100001121112222212221222111221122212121111112122221121212122112112221121121211111111111111111111111", "positions_angstrom": [[1.488, 1.186, 7.289], [3.663, 1.542, 10.211], [5.208, 3.607, 6.633], [2.001, 6.512, 8.854], [0.108, 1.765, 7.983], [2.524, 10.424, 7.063], [9.468, 3.434, 11.481], [8.805, 0.699, 12.604], [4.159, 3.426, 12.123], [8.235, 0.083, 11.181], [8.126, 1.995, 13.253], [10.142, 4.735, 8.283], [2.964, 9.984, 8.582], [6.874, 8.362, 11.084], [3.074, 1.107, 12.814], [8.91, 10.082, 13.767], [0.076, 7.246, 5.489], [9.334, 7.428, 13.167], [6.92, 10.474, 6.501], [5.632, 9.802, 16.922], [5.449, 0.636, 6.835], [6.545, 5.991, 6.774], [4.107, 5.045, 11.862], [3.738, 6.014, 6.498], [5.057, 3.62, 8.249], [6.755, 3.905, 10.315], [7.717, 6.801, 6.018], [5.443, 2.107, 6.156], [2.614, 6.814, 5.665], [1.752, 9.341, 6.131], [2.222, 7.197, 10.294], [5.653, 4.68, 9.312], [9.348, 0.839, 7.474], [1.266, 7.563, 7.858], [4.498, 9.605, 10.634], [9.539, 5.99, 7.463], [3.376, 6.123, 8.083], [6.885, 8.414, 14.997], [9.226, 6.916, 11.615], [9.103, 8.836, 6.604], [5.48, 8.788, 15.68], [0.077, 1.758, 9.595], [10.342, 3.314, 7.503], [10.357, 1.154, 12.208], [8.269, 4.332, 10.698], [9.23, 7.217, 6.418], [3.178, 2.186, 11.632], [3.805, 7.306, 17.549], [4.527, 5.256, 10.287], [8.97, 4.466, 9.293], [0.179, 2.288, 11.11], [4.172, 0.146, 9.46], [1.619, 6.547, 11.65], [3.784, 2.27, 15.612], [0.103, 6.059, 11.394], [1.516, 7.61, 12.888], [0.29, 7.249, 13.925], [7.96, 9.428, 8.698], [1.662, 2.831, 11.377], [9.29, 8.132, 10.554], [6.523, 4.466, 6.207], [3.907, 4.44, 6.07], [3.986, 0.092, 6.315], [8.02, 9.187, 10.335], [1.427, 7.761, 6.241], [8.323, 10.082, 7.272], [4.831, 6.222, 12.674], [2.503, 5.297, 12.046], [5.176, 6.732, 6.308], [1.083, 5.178, 8.894], [6.45, 5.825, 8.425], [5.37, 0.556, 8.455], [7.47, 1.861, 20.407], [3.942, 3.353, 18.541], [7.475, 4.294, 22.688], [0.279, 8.326, 15.143], [5.797, 9.802, 18.991], [9.207, 5.713, 20.79], [7.476, 8.075, 24.067], [0.48, 6.828, 22.486], [3.975, 4.3, 22.698], [5.726, 5.41, 22.972], [3.973, 8.078, 24.073], [2.251, 4.798, 16.98], [5.726, 0.166, 22.98], [0.475, 4.299, 22.698], [9.225, 1.529, 24.46], [9.212, 0.433, 20.823], [2.224, 1.534, 24.468], [3.975, 2.83, 24.091], [5.725, 1.531, 24.458], [0.445, 7.185, 20.369], [7.465, 7.165, 20.36], [9.301, 2.953, 20.595], [2.225, 9.226, 24.504], [2.225, 3.978, 24.511], [0.472, 0.432, 18.956], [8.123, 5.726, 11.521], [9.222, 3.974, 24.509], [0.478, 9.553, 22.688], [3.968, 1.581, 22.505], [5.652, 5.713, 20.759], [2.224, 6.784, 24.451], [2.318, 7.788, 17.21], [7.474, 1.576, 22.502], [5.626, 2.943, 20.508], [3.864, 0.407, 18.874], [1.834, 0.19, 16.778], [0.486, 5.727, 18.923], [3.955, 3.863, 16.568], [9.314, 10.377, 16.936], [3.963, 6.829, 22.487], [9.143, 9.709, 19.118], [0.477, 8.076, 24.072], [5.727, 9.222, 24.499], [2.225, 0.172, 22.985], [7.475, 9.549, 22.681], [2.227, 8.259, 20.329], [5.772, 4.63, 16.974], [3.974, 9.553, 22.688], [2.137, 9.614, 18.645], [0.475, 2.829, 24.092], [3.91, 1.711, 20.378], [9.226, 6.779, 24.44], [0.519, 1.799, 20.44], [9.225, 5.41, 22.972], [2.225, 5.416, 22.976], [3.986, 7.185, 20.463], [7.83, 4.788, 14.746], [5.728, 3.976, 24.51], [5.708, 8.277, 20.573], [2.203, 0.464, 20.863], [5.723, 6.782, 24.438], [0.477, 1.581, 22.505], [7.475, 2.827, 24.088], [2.32, 5.695, 20.761], [0.275, 8.439, 18.66], [9.224, 9.219, 24.497], [9.21, 8.255, 20.635], [9.217, 4.423, 19.139], [9.227, 0.166, 22.981], [3.936, 6.031, 18.626], [7.474, 6.823, 22.484], [2.13, 4.451, 19.072], [0.113, 2.328, 15.331], [0.425, 6.495, 16.727], [9.388, 3.583, 13.98], [4.478, 9.304, 14.503], [7.645, 5.63, 16.413], [4.885, 7.318, 16.352], [8.807, 9.062, 15.416], [8.816, 7.27, 16.48], [3.045, 0.485, 14.784], [5.144, 8.36, 12.22], [7.472, 8.542, 18.802], [0.48, 3.048, 18.592], [0.248, 1.391, 16.964], [4.142, 8.459, 18.668], [5.698, 0.461, 20.802], [5.827, 4.426, 19.121], [7.504, 3.29, 18.881], [0.37, 5.778, 14.593], [7.471, 0.558, 18.905], [9.289, 4.729, 17.11], [2.24, 2.986, 20.483], [7.471, 5.801, 18.822]]}, "structure_after_r2SCAN": {"cell_angstrom": [10.5, 10.5, 30.0], "elements": "O O Si Si Si Si O Si O O O Si O O O O O O O O Si Si Si Si O O O O O O O Si O O O O O O Si O Si O O O Si Si Si Si O O Si Si Si O O O Si O O O O O O Si Si Si O O O O O O Hf O O O Hf O Hf O O Hf Hf O Hf O O O O Hf O Hf Hf O O O O O O O O O O O O O O O O Hf O O Hf Hf O Hf O O O O Hf Hf Hf O Hf Hf Hf Hf O O O O O O Hf O O O O Hf Hf O O Hf O Eu Eu O Zr O Zr O Eu Eu O O Zr O O Zr O O O O O O", "tags": "0100001111100111010100100100001000100110110110111110111110110001001100001121112222212221222111221122212121111112122221121212122112112221121121211111111111111111111111", "positions_angstrom": [[1.488, 1.186, 7.289], [3.634, 1.549, 10.166], [5.208, 3.607, 6.633], [2.001, 6.512, 8.854], [0.108, 1.765, 7.983], [2.524, 10.424, 7.063], [9.388, 3.326, 11.484], [8.737, 0.584, 12.579], [4.1, 3.376, 12.122], [8.202, -0.006, 11.154], [7.989, 1.837, 13.216], [10.142, 4.735, 8.283], [2.964, 9.984, 8.582], [6.954, 8.206, 11.067], [3.051, 0.992, 12.703], [8.844, 9.953, 13.729], [0.076, 7.246, 5.489], [9.16, 7.35, 13.109], [6.92, 10.474, 6.501], [5.35, 9.425, 16.807], [5.449, 0.636, 6.835], [6.545, 5.991, 6.774], [4.074, 4.992, 11.864], [3.738, 6.014, 6.498], [5.057, 3.62, 8.249], [6.732, 3.826, 10.264], [7.717, 6.801, 6.018], [5.443, 2.107, 6.156], [2.614, 6.814, 5.665], [1.752, 9.341, 6.131], [2.175, 7.182, 10.317], [5.653, 4.68, 9.312], [9.348, 0.839, 7.474], [1.266, 7.563, 7.858], [4.554, 9.614, 10.629], [9.539, 5.99, 7.463], [3.376, 6.123, 8.083], [6.476, 8.335, 14.614], [9.108, 6.864, 11.532], [9.103, 8.836, 6.604], [5.127, 8.504, 15.516], [0.065, 1.736, 9.599], [10.342, 3.314, 7.503], [10.298, 1.064, 12.214], [8.233, 4.247, 10.67], [9.23, 7.217, 6.418], [3.144, 2.137, 11.597], [3.535, 6.884, 17.344], [4.529, 5.238, 10.307], [8.991, 4.451, 9.311], [0.135, 2.221, 11.122], [4.172, 0.146, 9.46], [1.538, 6.491, 11.635], [3.263, 1.702, 15.583], [0.017, 6.009, 11.396], [1.371, 7.523, 12.914], [0.106, 7.062, 13.857], [7.96, 9.428, 8.698], [1.607, 2.77, 11.428], [9.322, 8.077, 10.484], [6.523, 4.466, 6.207], [3.907, 4.44, 6.07], [3.986, 0.092, 6.315], [8.032, 9.113, 10.291], [1.427, 7.761, 6.241], [8.323, 10.082, 7.272], [4.813, 6.123, 12.714], [2.465, 5.27, 12.029], [5.176, 6.732, 6.308], [1.083, 5.178, 8.894], [6.45, 5.825, 8.425], [5.37, 0.556, 8.455], [7.067, 1.441, 20.21], [3.523, 2.892, 18.404], [7.066, 3.893, 22.477], [-0.011, 8.05, 15.14], [5.417, 9.374, 18.844], [8.77, 5.279, 20.597], [7.067, 7.674, 23.856], [0.072, 6.427, 22.275], [3.567, 3.899, 22.487], [5.317, 5.01, 22.761], [3.565, 7.677, 23.862], [1.862, 4.32, 16.851], [5.317, -0.234, 22.769], [0.067, 3.898, 22.487], [8.816, 1.128, 24.249], [8.815, 0.003, 20.635], [1.816, 1.133, 24.256], [3.566, 2.429, 23.88], [5.317, 1.13, 24.247], [0.05, 6.748, 20.165], [7.066, 6.729, 20.165], [8.898, 2.519, 20.384], [1.817, 8.825, 24.293], [1.817, 3.578, 24.3], [0.093, -0.077, 18.813], [8.05, 5.641, 11.475], [8.813, 3.573, 24.298], [0.07, 9.152, 22.477], [3.559, 1.18, 22.294], [5.253, 5.29, 20.579], [1.815, 6.383, 24.24], [2.031, 7.337, 17.011], [7.065, 1.175, 22.291], [5.223, 2.512, 20.318], [3.452, -0.054, 18.722], [1.421, -0.295, 16.667], [0.064, 5.24, 18.789], [3.527, 3.331, 16.42], [8.9, 9.945, 16.792], [3.555, 6.428, 22.276], [8.745, 9.262, 18.923], [0.069, 7.675, 23.861], [5.319, 8.821, 24.288], [1.817, -0.229, 22.774], [7.067, 9.148, 22.47], [1.826, 7.804, 20.105], [5.355, 4.126, 16.781], [3.565, 9.152, 22.477], [1.779, 9.14, 18.397], [0.066, 2.428, 23.881], [3.496, 1.293, 20.178], [8.818, 6.378, 24.228], [0.113, 1.335, 20.249], [8.817, 5.009, 22.76], [1.816, 5.015, 22.765], [3.598, 6.753, 20.256], [7.489, 4.555, 14.504], [5.32, 3.575, 24.299], [5.31, 7.843, 20.402], [1.808, 0.061, 20.708], [5.315, 6.381, 24.227], [0.068, 1.18, 22.294], [7.067, 2.426, 23.877], [1.95, 5.258, 20.547], [-0.132, 7.933, 18.421], [8.815, 8.818, 24.286], [8.83, 7.814, 20.427], [8.786, 3.98, 18.942], [8.818, -0.235, 22.77], [3.651, 5.603, 18.415], [7.065, 6.422, 22.273], [1.701, 3.979, 18.891], [-0.042, 1.898, 15.214], [0.007, 6.145, 16.625], [9.26, 3.417, 13.987], [3.991, 8.977, 14.464], [7.173, 5.227, 16.214], [4.68, 6.97, 16.193], [8.458, 8.714, 15.188], [8.315, 6.907, 16.214], [2.399, 0.047, 14.471], [5.161, 8.284, 12.234], [7.073, 8.1, 18.646], [0.062, 2.574, 18.407], [-0.134, 0.935, 16.84], [3.787, 8.035, 18.487], [5.295, 0.05, 20.616], [5.411, 3.993, 18.931], [7.095, 2.848, 18.689], [0.136, 5.542, 14.417], [7.092, 0.111, 18.753], [8.86, 4.311, 16.902], [1.811, 2.54, 20.298], [7.062, 5.361, 18.631]]}, "run_times": ["melt and quench of 2 cells with the learned potential PET-MAD, 64 runs (166 atoms): 3,130 to 5,239 s each on 4 vCPUs (AMD EPYC, Intel Xeon).", "r²SCAN relaxation in VASP, 128 runs (166 atoms): 823 to 12,157 s each on 16 vCPUs (AMD EPYC, Intel Xeon).", "HSE06 single point in VASP, 4 runs (166 atoms): 1,653 to 2,322 s each on 16 vCPUs (AMD EPYC, Intel Xeon)."]}